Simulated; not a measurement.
{"formula": "CeSc2WO8", "space_group": "Cmmm", "property": "orbital make-up of the electronic states", "method": {"name": "r²SCAN, with Löwdin's projections of the states", "program": "our DFT code", "known_error": "In our tests on 61 crystals, our DFT code and VASP agreed within 0.05 eV on a centre and 1 point on a share nine times in ten, but another choice of orbitals often changes a share by 10 to 60% of itself, and typically moves a centre by 0.1 eV, or by 0.3 for an early metal's d and 0.7 for a metal's p."}, "notes": ["Our DFT code projects the states on free atoms' orbitals, made orthogonal by Löwdin's method, and our own script averages over energy, so counts and shares are approximate.", "A shell's centre is the mean energy of the middle 80% of its filled states, over all its element's atoms, and its marks are the means around their 10% and 90% points. Its count includes its share of the bonds, so a formally empty shell has one too.", "What a shell has below the lowest energy that is counted, as in the 2s bands of N, O and F, is left out, so its count can be short.", "Energies are from the valence-band top, and states are counted down to −12 eV. A shell may have gaps between its marks, so its centre is a mean and needn't be a level. Weight in a distant band can pull a mark far out, and the centre too.", "The shares of the highest filled and the lowest empty state are means over any states that are degenerate with them. Those within 0.3 eV can differ, since a flatter band nearby can outweigh that state.", "The rest of the states lies in shells that aren't named, such as most elements' outer s, or in no orbital, as between the atoms. Most metals' empty p shells aren't projected on, so their neighbours' counts and shares take in part of that weight.", "The d shells of Ce and Sc are wide enough to take in part of the neighbours' states, so their weight in the filled states can be too high.", "These states are calculated without spin–orbit coupling, which would split Ce 4f and W 5d.", "The remaining notes are on the crystal's structure and ground state.", "The gap in r²SCAN is typically 20 to 30% too narrow, by our tests.", "With spin–orbit coupling a gap in r²SCAN is usually too narrow, so it needn't be nearer the real one than the gap without."], "structure": {"cell": {"a": 6.733, "b": 6.811, "c": 6.61}, "sites": [["Ce", "2a", 0, 0, 0], ["Sc", "4l", 0, 0.5, 0.2569], ["W", "2d", 0, 0, 0.5], ["O", "4g", 0.3143, 0, 0], ["O", "4h", 0.2867, 0, 0.5], ["O", "8n", 0, 0.1918, 0.2877]], "relaxed_in": "r²SCAN", "starting_structure": "a calculated one from the Alexandria database"}, "values": {"filled_shells": {"Ce 5d": {"electrons_per_atom": 1.4, "centre_eV": -3.26, "lower_mark_eV": -5.0, "upper_mark_eV": -1.6}, "Ce 4f": {"electrons_per_atom": 0.9, "centre_eV": -1.51, "lower_mark_eV": -3.0, "upper_mark_eV": -0.3}, "Sc 3d": {"electrons_per_atom": 1.1, "centre_eV": -2.84, "lower_mark_eV": -4.8, "upper_mark_eV": -1.3}, "W 5d": {"electrons_per_atom": 3.0, "centre_eV": -4.55, "lower_mark_eV": -5.3, "upper_mark_eV": -2.9}, "O 2p": {"electrons_per_atom": 4.8, "centre_eV": -2.43, "lower_mark_eV": -4.8, "upper_mark_eV": -0.8}}, "shares_within_0.3_eV_of_the_valence_band_top_percent": {"O 2p": 83, "Ce 4f": 12, "Sc 3d": 1, "the rest": 4}, "shares_within_0.3_eV_of_the_conduction_band_bottom_percent": {"Ce 4f": 95, "O 2p": 3, "W 5d": 1, "Sc 3d": 1}, "shares_of_the_highest_filled_state_percent": {"O 2p": 78, "Ce 4f": 16, "the rest": 6}, "shares_of_the_lowest_empty_state_percent": {"Ce 4f": 98, "O 2p": 1}}, "ground_state": {"method": "r²SCAN", "program": "our DFT code", "energy_above_hull_meV_per_atom": 67, "magnetic_order": "none"}, "run_times": {"this_property": ["Our DFT code, r²SCAN single point with density of states (12 atoms, 144 k-points, 1,296-point k-mesh for the density of states): 17 s on 16 vCPUs (Intel Xeon)."]}}